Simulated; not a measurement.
{"formula": "Sc2Se3", "space_group": "P-31c", "property": "infrared spectrum", "method": {"name": "r²SCAN, from the harmonic vibrations at Γ and the Born charges", "program": "dft", "known_error": "In our tests of r²SCAN on 200 measured infrared and Raman lines of 41 crystals, half of the frequencies were within 1.6% and nine in ten within 7%, soft ones worst, but no intensity was compared with a measurement."}, "notes": ["By symmetry, the optical modes are 4A1g + 9Eg, seen in Raman spectra alone; 5A2u + 10Eu, seen in infrared spectra alone; and 5A1u + 5A2g, seen in neither.", "Only a few kinds of bond are examined in naming a mode's motion, so it may also stretch others.", "The lines are at their harmonic, transverse frequencies. Stability away from Γ wasn't calculated. Intensities are areas, averaged over directions and for a mole of the formula as it's written. A relative one has the largest as 100, and is null where symmetry forbids the line. Brackets give the direction of the field that is absorbed. Only the main shares of the kinetic energy are given.", "The remaining notes are on the crystal's structure and ground state.", "The gap in r²SCAN is typically 20 to 30% too narrow, by our tests."], "caution": "The crystal's structure or ground state is in some doubt; see the notes after the results.", "values": {"infrared_active_lines": 15, "strongest_line_cm-1": 203, "its_intensity_km_per_mol": 886, "total_intensity_km_per_mol": 3159, "highest_polar_longitudinal_frequency_cm-1": 314, "lines": [{"frequency_cm-1": 50, "symmetry": "Eu (⊥ c)", "relative_intensity": 0, "raman_active": false, "kinetic_energy": "Se 75%, Sc 25%"}, {"frequency_cm-1": 85, "symmetry": "A1u", "relative_intensity": null, "raman_active": false, "kinetic_energy": "Se 82%, Sc 18%"}, {"frequency_cm-1": 95, "symmetry": "A2u (∥ c)", "relative_intensity": 0, "raman_active": false, "kinetic_energy": "Se 71%, Sc 29%"}, {"frequency_cm-1": 100, "symmetry": "A1u", "relative_intensity": null, "raman_active": false, "kinetic_energy": "Se 68%, Sc 32%"}, {"frequency_cm-1": 102, "symmetry": "Eg", "relative_intensity": null, "raman_active": true, "kinetic_energy": "Se 52%, Sc 48%"}, {"frequency_cm-1": 110, "symmetry": "A2g", "relative_intensity": null, "raman_active": false, "kinetic_energy": "Se 80%, Sc 20%"}, {"frequency_cm-1": 111, "symmetry": "Eu (⊥ c)", "relative_intensity": 6, "raman_active": false, "kinetic_energy": "Sc 51%, Se 49%"}, {"frequency_cm-1": 113, "symmetry": "A1g", "relative_intensity": null, "raman_active": true, "kinetic_energy": "Se 81%, Sc 19%"}, {"frequency_cm-1": 116, "symmetry": "Eg", "relative_intensity": null, "raman_active": true, "kinetic_energy": "Se 94%"}, {"frequency_cm-1": 118, "symmetry": "Eg", "relative_intensity": null, "raman_active": true, "kinetic_energy": "Se 93%"}, {"frequency_cm-1": 119, "symmetry": "Eu (⊥ c)", "relative_intensity": 2, "raman_active": false, "kinetic_energy": "Se 89%"}, {"frequency_cm-1": 122, "symmetry": "Eu (⊥ c)", "relative_intensity": 0, "raman_active": false, "kinetic_energy": "Se 89%"}, {"frequency_cm-1": 132, "symmetry": "Eg", "relative_intensity": null, "raman_active": true, "kinetic_energy": "Se 92%"}, {"frequency_cm-1": 139, "symmetry": "Eg", "relative_intensity": null, "raman_active": true, "kinetic_energy": "Se 95%"}, {"frequency_cm-1": 154, "symmetry": "A2u (∥ c)", "relative_intensity": 33, "raman_active": false, "kinetic_energy": "Se 59%, Sc 41%"}, {"frequency_cm-1": 157, "symmetry": "A2g", "relative_intensity": null, "raman_active": false, "kinetic_energy": "Se 99%"}, {"frequency_cm-1": 158, "symmetry": "Eu (⊥ c)", "relative_intensity": 0, "raman_active": false, "kinetic_energy": "Se 89%"}, {"frequency_cm-1": 160, "symmetry": "A1g", "relative_intensity": null, "raman_active": true, "kinetic_energy": "Se 100%"}, {"frequency_cm-1": 161, "symmetry": "Eg", "relative_intensity": null, "raman_active": true, "kinetic_energy": "Se 95%"}, {"frequency_cm-1": 169, "symmetry": "A2g", "relative_intensity": null, "raman_active": false, "kinetic_energy": "Se 82%, Sc 18%"}, {"frequency_cm-1": 184, "symmetry": "A1u", "relative_intensity": null, "raman_active": false, "kinetic_energy": "Se 76%, Sc 24%"}, {"frequency_cm-1": 186, "symmetry": "Eu (⊥ c)", "relative_intensity": 60, "raman_active": false, "kinetic_energy": "Sc 68%, Se 32%", "motion": "stretches Sc–Se"}, {"frequency_cm-1": 188, "symmetry": "A2u (∥ c)", "relative_intensity": 6, "raman_active": false, "kinetic_energy": "Sc 61%, Se 39%", "motion": "stretches Sc–Se"}, {"frequency_cm-1": 191, "symmetry": "Eu (⊥ c)", "relative_intensity": 68, "raman_active": false, "kinetic_energy": "Sc 70%, Se 30%", "motion": "stretches Sc–Se"}, {"frequency_cm-1": 194, "symmetry": "A1g", "relative_intensity": null, "raman_active": true, "kinetic_energy": "Se 52%, Sc 48%"}, {"frequency_cm-1": 195, "symmetry": "Eg", "relative_intensity": null, "raman_active": true, "kinetic_energy": "Se 52%, Sc 48%", "motion": "stretches Sc–Se"}, {"frequency_cm-1": 196, "symmetry": "A2g", "relative_intensity": null, "raman_active": false, "kinetic_energy": "Sc 78%, Se 22%", "motion": "stretches Sc–Se"}, {"frequency_cm-1": 198, "symmetry": "A1u", "relative_intensity": null, "raman_active": false, "kinetic_energy": "Sc 51%, Se 49%", "motion": "stretches Sc–Se"}, {"frequency_cm-1": 203, "symmetry": "Eu (⊥ c)", "relative_intensity": 100, "raman_active": false, "kinetic_energy": "Se 50%, Sc 50%", "motion": "stretches Sc–Se"}, {"frequency_cm-1": 207, "symmetry": "A2u (∥ c)", "relative_intensity": 72, "raman_active": false, "kinetic_energy": "Se 51%, Sc 49%", "motion": "stretches Sc–Se"}, {"frequency_cm-1": 217, "symmetry": "A1g", "relative_intensity": null, "raman_active": true, "kinetic_energy": "Se 68%, Sc 32%", "motion": "stretches Sc–Se"}, {"frequency_cm-1": 235, "symmetry": "Eu (⊥ c)", "relative_intensity": 4, "raman_active": false, "kinetic_energy": "Sc 85%", "motion": "stretches Sc–Se"}, {"frequency_cm-1": 238, "symmetry": "Eg", "relative_intensity": null, "raman_active": true, "kinetic_energy": "Sc 82%, Se 18%", "motion": "stretches Sc–Se"}, {"frequency_cm-1": 246, "symmetry": "Eu (⊥ c)", "relative_intensity": 4, "raman_active": false, "kinetic_energy": "Sc 92%", "motion": "stretches Sc–Se"}, {"frequency_cm-1": 250, "symmetry": "Eg", "relative_intensity": null, "raman_active": true, "kinetic_energy": "Sc 90%", "motion": "stretches Sc–Se"}, {"frequency_cm-1": 302, "symmetry": "A2g", "relative_intensity": null, "raman_active": false, "kinetic_energy": "Sc 83%, Se 17%", "motion": "stretches Sc–Se"}, {"frequency_cm-1": 312, "symmetry": "A2u (∥ c)", "relative_intensity": 0, "raman_active": false, "kinetic_energy": "Sc 93%", "motion": "stretches Sc–Se"}, {"frequency_cm-1": 313, "symmetry": "A1u", "relative_intensity": null, "raman_active": false, "kinetic_energy": "Sc 75%, Se 25%", "motion": "stretches Sc–Se"}]}, "structure": {"cell": {"a": 6.687, "c": 12.734}, "sites": [["Sc", "2b", 0, 0, 0], ["Sc", "2c", "1/3", "2/3", 0.25], ["Sc", "4f", "1/3", "2/3", 0.5166], ["Se", "12i", 0.0179, 0.342, 0.1204]], "relaxed_in": "r²SCAN", "starting_structure": "a calculated one from the Open Quantum Materials Database"}, "ground_state": {"method": "r²SCAN", "program": "dft", "energy_above_hull_meV_per_atom": 19, "magnetic_order": "none"}, "notes_on_the_results": {"notes": ["The Born charges, as means over directions and each element's atoms, are 3.98 for Sc and −2.65 for Se. A line's dipole needn't follow from the mean Born charges, since their principal values run from 2.30 to 7.14 for Sc and from −3.84 to −1.64 for Se.", "The remaining notes are on the crystal's structure and ground state.", "The crystal lies 19 meV per atom above another structure of this formula, one from the Materials Project in space group Fddd."]}, "run_times": {"this_property": ["r²SCAN DFPT Γ-point phonons, permittivity and Born charges with their ground state (20 atoms, 75 k-points, further k-points of its own for the field's response): 66 s on 16 vCPUs (AMD EPYC)."]}}